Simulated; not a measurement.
{"formula": "LaNiO2(O2)", "space_group": "P-1", "property": "surface energy and band edges", "of": {"face": "(1 1 0)", "termination": "O, with O at 0.19 Å and LaNi at 0.73 Å beneath it as cut"}, "method": {"name": "r²SCAN+U (U = 2.4 eV on Ni) on a slab, with HSE06 for the band edges that are marked so", "program": "dft", "known_error": "Magnets with a gap are untested, and on ten faces of other crystals ionisation energies were on average 0.8 eV too low in r²SCAN and 0.4 eV off in HSE06, and up to 1.7 and 1.1 too low. No slab in those tests had a U."}, "notes": ["The slab was started in the crystal's magnetic order, and no other was tried at the face.", "The band edges are the crystal's own, and leave out the face's states in the gap.", "The moments are sizes, for each element's outermost atoms, however deep those lie. Each is within a sphere whose radius is about 0.4 of its atom's shortest bond, so a change in that bond at the face changes the value by that alone.", "The cut breaks 8.3 La–O (2.47 Å) bonds per nm², for the two new faces together.", "In the slab's middle, the orbitals that have a U started from the crystal's own filling. Near its faces they went on from a thinner slab's, which had started from that too. The free atoms were slightly shaken. The outer ions' other fillings weren't searched, and one may lie lower.", "The slab is bare and stoichiometric. A learned potential (PET-OMat) chose its cut and starting positions, from which r²SCAN+U relaxed it, with its middle held. A reconstruction may have been missed.", "The remaining notes are on the crystal's structure and ground state.", "In our tests on oxides, the gap in r²SCAN with a U missed measured ones by 0.5 eV on average, and was about as often too wide as too narrow.", "r²SCAN+U can choose the wrong magnetic order, or give one to a crystal that really has none."], "caution": "Some of these results are doubtful; see the notes after them.", "structure": {"cell": {"a": 3.977, "b": 4.021, "c": 5.732, "alpha": 72.42, "beta": 74.47, "gamma": 63.64}, "sites": [["La", "1a", 0, 0, 0], ["Ni", "1h", 0.5, 0.5, 0.5], ["O", "2i", 0.0032, 0.1676, 0.5211], ["O", "2i", 0.382, 0.3886, 0.8322]], "relaxed_in": "r²SCAN+U (U = 2.4 eV on Ni)", "starting_structure": "a calculated one from the Alexandria database", "slab": {"atoms": 72, "thickness_A": 19.2, "surface_cell": {"a": 4.22, "b": 11.46, "gamma": 88.0}}}, "values": {"surface_energy_J_per_m2": 0.56, "ionisation_energy_eV": 5.38, "electron_affinity_eV": 4.3, "ionisation_energy_hse06_eV": 6.23, "electron_affinity_hse06_eV": 3.8, "gap_at_face_eV": 0.87, "filled_surface_states_above_valence_top_eV": 0.21, "tensile_surface_stress_averaged_over_directions_N_per_m": 0.9, "outer_atoms_move_out_from_slab_middle_A": {"O": -0.2}, "moment_within_spheres_of_topmost_atoms_μB": {"Ni": 0.88}, "their_moment_within_spheres_in_the_crystal_μB": {"Ni": 0.92}}, "ground_state": {"method": "r²SCAN+U", "program": "dft", "energy_above_hull_meV_per_atom": 169, "magnetic_order": "antiferromagnetic"}, "notes_on_the_results": {"notes": ["In HSE06 the crystal and the slab may have their open shells in different states, so its band edges are less sure."]}, "run_times": {"this_property": ["The learned potential PET-OMat, first guess at the structure, which DFT may not use (12 atoms): 12 s on 4 vCPUs (AMD EPYC).", "The learned potential PET-OMat, screening and relaxations of candidate slabs, 3 runs (at most 96 atoms): from 2.4 min (1 face) to 9.4 min (15 faces) on 16 vCPUs, summing to 16 min.", "r²SCAN+U relaxation in a fixed cell, 14 runs (spin-polarised): from 11 s (12 atoms, 80 k-points, 5 steps) to 10 min (72 atoms, 12 k-points, cell with vacuum, 12 steps) on 16 vCPUs, summing to 35 min.", "r²SCAN+U single point, 2 runs (12 atoms, spin-polarised): 13 s (75 k-points) and 14 s (80 k-points) on 4 vCPUs (AMD EPYC).", "r²SCAN+U single point, 21 runs (spin-polarised): from 7 s (12 atoms, 96 k-points) to 5.1 min (72 atoms, 12 k-points, cell with vacuum) on 16 vCPUs, summing to 34 min.", "r²SCAN+U single point with band energies, 4 runs (spin-polarised, cell with vacuum): from 90 s (36 atoms, 35 k-points, bands at 35 k-points) to 8.2 min (72 atoms, 12 k-points, bands at 29 k-points) on 16 vCPUs, summing to 20 min.", "r²SCAN+U single point with band energies (12 atoms, 60 k-points, bands at 1 k-point, spin-polarised): 11 s on 4 vCPUs (AMD EPYC).", "HSE06 single point with band energies (12 atoms, 60 k-points, bands at 6 k-points, spin-polarised): 51 s on 16 vCPUs (AMD EPYC).", "HSE06 single point, 4 runs (spin-polarised, cell with vacuum): from 19 min (24 atoms, 12 k-points) to 3.9 h (48 atoms, 8 k-points) on 16 vCPUs, summing to 7.6 h.", "Together these used 150 vCPU-hours.", "These runs were for 4 cuts of its faces together."]}}